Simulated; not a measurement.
{"material": "A free film of α (corundum, R-3c) Al2O3 with (01-12) faces, 8 layers of cations thick, at its crystal's own lattice, with 1 × (3 O replaced by 2 N) on each face of the cell", "series": ["A free film of α (corundum, R-3c) Al2O3 with (01-12) faces, 8 layers of cations thick, at its crystal's own lattice, with both faces ended alike. What changes is the ending."], "method": "Plane-wave PAW DFT in VASP 6.6.1, with static nuclei and a 600 eV cutoff, on a neutral periodic film of Al16O18N4 with 14 Å of vacuum and a dipole correction. It was cut from the crystal's r²SCAN+rVV10 structure (indexed on a cell of 4.750, 4.750 and 12.963 Å at 90.0°, 90.0° and 120.0°), with a face of 4.750 × 5.118 Å at 90.0°. Energies are on a 3×3 k-mesh. Levels are on a 4×4 one with Γ, which can miss a band's edge, and so are HSE06's energies, as differences from r²SCAN+rVV10's. One-shot HSE06 is HSE06's energy and levels on r²SCAN+rVV10's orbitals, without self-consistency. There is no vibrational energy, substrate or electrode. The learned potential PET-MAD, with an electrostatic term of ours, relaxed 782 arrangements of a face on 2 cuts of the crystal, with the inside held, and then 35 whole films. With its steps, r²SCAN+rVV10 relaxed 1 structure. No larger cell was searched, and no other phase unless the film fell into it. Every atom was free, with no symmetry. The other functionals' values are single points on that structure and on its crystal's. By our own marks, a film keeps its phase if at most a twentieth of its middle layers' bonds break, as few are new, and as vectors they lie within 0.35 Å of the crystal's on average. A bond that moves by over 1.2 Å counts as broken.", "known_errors": ["We have no measured energy for this sort of ending.", "The crystals' ionisation energies in HSE06, one-shot or self-consistent, against 9 from photoemission on oxides and GaN: 7% off on average (our mark is 10%), and 3 are too large in size; the changes between them are 71% off (mark 50%), and 24 of 27 go the right way. This missed our marks.", "A search with twice the effort, from another seed, found a lower form, by over 0.02 J/m², in 3 of 34 films with an ending or moved ions that keep their phase. The largest gain was 0.09 J/m², or 8% of their mean surface energy.", "The records give the forms so found, but a film with no such start may have missed as much.", "In PBEsol, Quantum ESPRESSO's energies for each area differ from VASP's by 1.1% on average, in 82 of our bare films.", "On average over the 27 of our bare Al2O3 films that had both, one-shot HSE06 differs from self-consistent HSE06 by 0.2% in the energy for each area, +0.06 eV (+0.8%) in the ionisation energy and -0.01 eV (-0.2%) in the gap."], "thickness_at_the_crystal's_density_nm": 1.39, "r²SCAN+rVV10_phase": "Of the 64 bonds that its middle has as cut, it has broken 0, and it has made 0 new. As vectors they lie 0.09 Å from the crystal's. The coordination there is 5.8. So it keeps its phase.", "energies": {"about": "The film's energy over that of its crystal and the gases, for the area of its two faces, so it's their mean. The cell takes up 4 NH3 and gives off 6 H2O, as free molecules at 0 K.", "surface_energy_J_per_m2": {"r²SCAN+rVV10": 6.586, "r²SCAN": 6.289, "PBEsol": 5.788, "LDA": 6.338, "one-shot HSE06": 5.809, "spread_as_percent_of_the_main_value": 12}, "the_compound's_usual_phase": "α (corundum, R-3c)", "the_film's_energy_over_that_phase's_crystal_and_the_gases_meV_per_cation": {"r²SCAN+rVV10": 1249.0, "r²SCAN": 1192.6, "PBEsol": 1097.6, "LDA": 1201.9, "one-shot HSE06": 1101.6}, "coverage": "4.11 × (3 O replaced by 2 N) per nm²", "energy_of_the_change_from_the_bare_film_eV": {"for": "each (3 O replaced by 2 N)", "r²SCAN+rVV10": 6.673, "r²SCAN": 6.577, "PBEsol": 5.998, "LDA": 6.53, "one-shot HSE06": 6.079, "methods_agree_on_the_sign": "yes"}}, "r²SCAN+rVV10_stress": {"about": "The film's stress beyond its crystal's, as the mean of its two faces. It's positive where a face would shrink, and x is along the cell's first axis.", "surface_stress_N_per_m": {"xx": -0.52, "yy": -0.58, "xy": 0.0}}, "levels_eV": {"the_top's_vacuum_over_the_bottom's": {"r²SCAN+rVV10": 0.0, "r²SCAN": 0.0, "PBEsol": 0.0, "LDA": 0.0}, "about_the_edges": "Against the vacuum beside each face. The film's own edges are its last filled and first empty levels, wherever in the film they lie. The crystal's edges are those of the bulk, placed by the mean potential at the middle layers' cations, so they leave out surface states and confinement.", "the_film's_own_edges": {"r²SCAN+rVV10": {"top": {"ionisation_energy": 6.13, "electron_affinity": 2.85}, "bottom": {"ionisation_energy": 6.14, "electron_affinity": 2.85}, "gap": 3.28}, "one-shot HSE06": {"top": {"ionisation_energy": 6.8, "electron_affinity": 2.73}, "bottom": {"ionisation_energy": 6.8, "electron_affinity": 2.73}, "gap": 4.07}}, "the_crystal's_edges": {"r²SCAN+rVV10": {"top": {"ionisation_energy": 7.45, "electron_affinity": 0.26}, "bottom": {"ionisation_energy": 7.46, "electron_affinity": 0.27}, "gap": 7.19}, "one-shot HSE06": {"top": {"ionisation_energy": 8.27, "electron_affinity": 0.13}, "bottom": {"ionisation_energy": 8.27, "electron_affinity": 0.13}, "gap": 8.14}}, "change_in_the_crystal's_ionisation_energy_from_the_bare_film_as_the_faces'_mean": {"r²SCAN+rVV10": 0.17, "one-shot HSE06": 0.17, "methods_agree_on_the_sign": "yes"}}, "r²SCAN+rVV10_structure": {"about": "Coordinations are Hoppe's effective ones, with their weighted bond lengths. An anion's charge is Bader's, with its hydrogens'. A face's anions are those down to 1.2 Å under its outer layer of cations.", "space_group_within_0.05_A": "P2_1", "its_cut_leaves_two_like_faces": true, "the_crystal": {"coordination": 5.8, "bond_A": 1.899, "bader_charge_e": 2.52, "anions": ["6 O on 4 cations at 1.91 Å, -1.68 e"]}, "layers_of_cations_from_the_top": {"coordination": [3.9, 4.5, 5.8, 5.8, 5.8, 5.8, 4.5, 3.9], "bond_A": [1.82, 1.887, 1.909, 1.9, 1.9, 1.909, 1.887, 1.82], "bader_charge_e": [2.43, 2.46, 2.51, 2.52, 2.52, 2.51, 2.46, 2.43]}, "spacings_between_them_A": [1.343, 1.989, 1.454, 2.046, 1.454, 1.99, 1.343], "their_changes_from_the_crystal's_percent": [-5.1, -3.3, 2.7, -0.6, 2.7, -3.3, -5.1], "each_face's_anions_and_any_foreign_ones_inside": {"top": ["1 N on 4 cations at 1.95 Å, -2.34 e", "1 O on 2 cations at 1.78 Å, -1.64 e", "1 O on 4 cations at 1.86 Å, -1.72 e"], "bottom": ["1 N on 4 cations at 1.95 Å, -2.34 e", "1 O on 2 cations at 1.78 Å, -1.64 e", "1 O on 4 cations at 1.86 Å, -1.72 e"], "inside": ["2 N on 4 cations at 1.87 Å, -2.37 e"]}, "cell_A": [[4.75, 0.0, 0.0], [0.0, 5.118, 0.0], [0.0, 0.0, 27.1]], "fractional_positions": {"O": "0.2726 0.5116 0.7422; 0.7832 0.4725 0.6916; 0.3310 0.3437 0.6537; 0.6565 0.6810 0.6034; 0.8310 0.1782 0.6033; 0.1913 0.5456 0.5644; 0.3015 0.0482 0.5641; 0.6490 0.4177 0.5250; 0.8463 0.9170 0.5247; 0.3463 0.7506 0.4753; 0.1490 0.2500 0.4751; 0.8015 0.6195 0.4359; 0.6914 0.1221 0.4356; 0.3310 0.4894 0.3967; 0.1565 0.9866 0.3966; 0.8310 0.3240 0.3463; 0.2832 0.1951 0.3085; 0.7725 0.1561 0.2578", "Al": "0.0105 0.7168 0.7146; 0.4961 0.2779 0.7142; 0.5193 0.7330 0.6654; 0.9803 0.1827 0.6642; 0.0097 0.8274 0.5922; 0.4883 0.3335 0.5906; 0.5020 0.7686 0.5378; 0.9929 0.2636 0.5377; 0.4929 0.4041 0.4623; 0.0020 0.8991 0.4622; 0.9883 0.3341 0.4094; 0.5097 0.8402 0.4078; 0.4803 0.4850 0.3358; 0.0193 0.9347 0.3346; 0.9961 0.3897 0.2859; 0.5105 0.9509 0.2854", "N": "0.7119 0.9776 0.7093; 0.1628 0.8566 0.6581; 0.6628 0.8111 0.3419; 0.2119 0.6900 0.2907"}}, "run_times": ["a crystal's r²SCAN+rVV10 relaxation in VASP, with steps from PET-MAD (10 atoms): 409 s on 8 vCPUs (AMD EPYC).", "a search of the faces with the learned potential PET-MAD, 7 runs (38 to 40 atoms): 87 to 265 s each on 16 vCPUs (AMD EPYC, Intel Xeon).", "a film's r²SCAN+rVV10 relaxation in VASP, with steps from PET-MAD, 2 runs (38 to 40 atoms): 289 to 369 s each on 16 vCPUs (AMD EPYC).", "relaxations with the learned potential PET-MAD, 4 runs (38 to 40 atoms): 17 to 31 s each on 8 vCPUs (AMD EPYC).", "a film's single points in VASP, in r²SCAN+rVV10, r²SCAN, PBEsol and the LDA, with Bader's charges by critic2, 2 runs (38 to 40 atoms): 396 to 398 s each on 16 vCPUs (AMD EPYC).", "a film's one-shot HSE06 single point in VASP, after one in r²SCAN+rVV10, 2 runs (38 to 40 atoms): 389 to 819 s each on 16 vCPUs (AMD EPYC, Intel Xeon).", "a crystal's single points in VASP, in r²SCAN+rVV10, r²SCAN, PBEsol and the LDA, with Bader's charges by critic2, 2 runs (10 atoms): 185 to 245 s each on 8 vCPUs (AMD EPYC, Intel Xeon).", "a crystal's one-shot HSE06 single point in VASP, after one in r²SCAN+rVV10 (10 atoms): 186 s on 16 vCPUs (AMD EPYC).", "a crystal's one-shot HSE06 single point in VASP, after one in r²SCAN+rVV10 (10 atoms): 212 s on 8 vCPUs (AMD EPYC).", "a molecule's r²SCAN+rVV10 relaxation in VASP, and its single points in the other functionals, 2 runs (3 to 4 atoms): 344 to 457 s each on 16 vCPUs (AMD EPYC, Intel Xeon)."]}